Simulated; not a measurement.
{"material": "amorphous Hf₆₀La₂₂Sc₁₈ oxide", "family": "amorphous high-κ oxides", "design": {"base": "Hf", "second": "La", "second_percent": 22, "third": "Sc", "third_percent": 18, "fourth": null, "fourth_percent": 0, "nitrogen": 0}, "nominal_atomic_percent": {"Hf": 21.43, "La": 7.86, "O": 64.29, "Sc": 6.43}, "method": "One cell of this glass, which learned potentials quenched from the melt and DFT then relaxed. One cell's values scatter about the glass's. Springs kept the hot anions from pairing. So fast a quench leaves more disorder than a real glass has, and the composition may really crystallise or unmix. VASP then calculated the cells in r²SCAN+rVV10 at one k-point, without spin. A cell counts as relaxed if no force is over 0.15 eV/Å. A learned potential proposes how the ions follow a strain or a field, and directions in which it slides are pinned. That can leave one cell's modulus a fifth too high. The moduli are Voigt's averages, an upper bound. Neighbours are counted within 1.32 times the cation's usual distance to its three nearest anions, and their means are over the cations. The mean bond length averages each kind of bond's median. The formation energy is from the elements' crystals and molecules, whose runs had their own cutoff and k-meshes, with no correction. The electrons' responses are plain r²SCAN's. The spectrum is of independent electrons on a finer mesh, with the empty bands raised by HSE06's shift. Tauc's line is fitted where α is 30,000 to 200,000 per cm, and no gap is given where it ends well below the cells' lowest transitions. The index is at 633 nm, from ε∞ in a finite field, with that spectrum's dispersion.", "check_against_measurements": {"summary": "Against measurements on dense films and bulk glasses of oxides and oxynitrides, this method's mean error, and its root-mean-square error in a change, were: density 1% low and 5% (45 cases); Young's modulus 18% low and 21% (29 cases); index 1% high and 3% (34 cases); dielectric constant κ 3% low and 37% (76 cases); Tauc gap 13% low and 23% (31 cases, and 1 with no value). Over amorphous materials of all sorts, they were 1% high and 2% for 50 bond lengths, and 1% high and 13% for 53 coordination numbers. No formation energy or thermal conductivity was compared.", "properties": {"density": {"bar": "met", "least_change_taken_as_resolved": "12%"}, "Young's modulus": {"bar": "missed, with an error in a change of 21% (23% among films), against a bar of 11% and 64% for predicting no change", "least_change_taken_as_resolved": "26%"}, "refractive index": {"bar": "missed, with an error in a change of 4.1% among films, against a bar of 3.5% and 19% for predicting no change", "least_change_taken_as_resolved": "7%"}, "dielectric constant κ": {"bar": "missed, with an error in a change of 37% (45% among films), against a bar of 15% and 90% for predicting no change", "least_change_taken_as_resolved": "57%"}, "Tauc gap": {"bar": "missed, with an error in a change of 23%, against a bar of 9% and 39% for predicting no change", "least_change_taken_as_resolved": "26%"}, "mean bond length": {"bar": "missed, with an error in a change of 2.7% among films, against a bar of 2% and 22% for predicting no change", "least_change_taken_as_resolved": "4%"}, "mean coordination number": {"bar": "missed, with an error in a change of 13% (15% among films), against a bar of 10% and 69% for predicting no change", "least_change_taken_as_resolved": "17%"}}}, "atoms_in_the_cell": {"Hf": 21, "La": 7, "O": 63, "Sc": 7}, "density_g_per_cm3": 7.507, "youngs_modulus_gpa": 106.145, "mean_coordination": 6.171, "mean_bond_length_angstrom": 2.175, "formation_energy_ev_per_atom": -3.754, "bulk_modulus_gpa": 111.174, "shear_modulus_gpa": 39.58, "failures": [], "structure_from_the_learned_potential": {"cubic_cell_side_angstrom": 11.038, "positions_angstrom": {"Hf": [[7.748, 6.09, 10.98], [6.791, 2.155, 6.238], [1.423, 10.922, 5.51], [0.48, 2.926, 4.307], [10.026, 7.709, 5.478], [4.962, 8.563, 10.656], [3.061, 0.94, 0.143], [6.088, 0.401, 9.167], [6.159, 10.782, 1.765], [3.25, 3.144, 6.234], [9.163, 10.341, 7.079], [5.524, 5.02, 5.309], [4.596, 6.587, 2.107], [8.945, 4.506, 5.475], [0.537, 4.142, 7.344], [2.264, 3.956, 1.007], [2.907, 9.645, 2.444], [3.341, 9.02, 7.745], [4.822, 5.123, 8.415], [8.386, 3.647, 9.149], [2.326, 6.615, 9.948]], "La": [[8.982, 2.538, 1.815], [0.137, 7.199, 1.941], [5.598, 3.49, 0.481], [7.598, 7.636, 3.052], [6.757, 7.943, 7.762], [2.574, 6.887, 5.167], [5.84, 10.267, 5.179]], "O": [[10.388, 3.374, 8.842], [3.766, 7.178, 0.342], [6.434, 4.596, 9.529], [2.409, 9.728, 4.396], [6.898, 10.54, 10.943], [9.732, 3.804, 3.711], [2.401, 10.716, 7.234], [4.304, 7.063, 8.744], [7.638, 1.77, 9.436], [1.109, 9.163, 1.674], [3.787, 2.325, 1.506], [6.369, 5.726, 1.386], [1.064, 3.383, 2.448], [5.699, 8.468, 1.651], [4.194, 3.703, 4.45], [3.739, 5.203, 6.585], [5.168, 3.272, 7.064], [8.053, 3.542, 7.164], [1.863, 2.559, 10.668], [9.628, 0.36, 2.261], [0.404, 7.517, 10.084], [2.073, 0.437, 1.907], [4.772, 8.598, 6.363], [1.615, 4.236, 5.498], [10.382, 3.15, 6.038], [10.165, 9.753, 10.847], [9.959, 8.384, 7.676], [2.522, 1.674, 4.934], [8.237, 4.013, 0.206], [8.822, 5.776, 9.255], [10.411, 0.128, 8.483], [10.666, 9.855, 5.66], [1.865, 7.994, 6.938], [10.144, 1.475, 10.965], [4.575, 10.848, 3.122], [9.626, 8.622, 3.599], [7.827, 10.183, 8.547], [4.154, 10.235, 0.642], [7.318, 10.121, 3.255], [4.722, 1.507, 10.105], [6.27, 5.87, 6.977], [1.452, 5.697, 0.561], [5.634, 1.519, 4.743], [5.9, 0.619, 7.203], [8.282, 0.654, 5.765], [2.579, 8.719, 9.615], [1.433, 0.062, 10.301], [1.239, 5.637, 8.485], [3.885, 4.792, 1.841], [5.414, 6.525, 4.034], [6.671, 1.693, 1.77], [10.234, 5.761, 6.674], [3.051, 7.628, 2.917], [0.03, 0.994, 4.42], [5.077, 9.664, 8.928], [8.566, 6.402, 4.82], [3.583, 4.744, 9.97], [1.879, 2.685, 7.704], [6.687, 7.602, 10.149], [0.446, 6.936, 4.376], [8.029, 8.95, 5.92], [8.941, 6.907, 1.262], [7.086, 3.842, 4.851]], "Sc": [[0.471, 1.733, 9.437], [10.452, 6.681, 8.584], [4.078, 1.856, 3.502], [8.885, 0.012, 10.162], [0.188, 10.928, 1.112], [0.541, 9.446, 9.443], [9.337, 10.603, 4.016]]}}, "structure_relaxed_by_dft": {"cubic_cell_side_angstrom": 11.016, "positions_angstrom": {"Hf": [[7.75, 6.086, 10.97], [6.787, 2.141, 6.22], [1.411, 10.889, 5.501], [0.513, 2.905, 4.298], [10.017, 7.688, 5.476], [4.94, 8.549, 10.63], [3.059, 0.951, 0.135], [6.074, 0.402, 9.141], [6.141, 10.759, 1.764], [3.259, 3.115, 6.229], [9.132, 10.318, 7.058], [5.522, 5.0, 5.309], [4.59, 6.575, 2.109], [8.939, 4.486, 5.449], [0.546, 4.134, 7.32], [2.28, 3.956, 0.983], [2.906, 9.619, 2.424], [3.325, 9.035, 7.738], [4.801, 5.102, 8.413], [8.371, 3.647, 9.118], [2.319, 6.605, 9.932]], "La": [[8.991, 2.555, 1.806], [0.16, 7.174, 1.979], [5.616, 3.479, 0.487], [7.581, 7.622, 3.06], [6.76, 7.918, 7.76], [2.602, 6.914, 5.189], [5.797, 10.239, 5.162]], "O": [[10.367, 3.375, 8.817], [3.751, 7.162, 0.352], [6.419, 4.584, 9.511], [2.426, 9.715, 4.387], [6.858, 10.499, 10.912], [9.743, 3.814, 3.69], [2.421, 10.748, 7.219], [4.276, 7.043, 8.734], [7.617, 1.771, 9.405], [1.109, 9.149, 1.653], [3.78, 2.325, 1.489], [6.374, 5.734, 1.404], [1.081, 3.379, 2.437], [5.657, 8.463, 1.67], [4.187, 3.69, 4.444], [3.745, 5.182, 6.572], [5.176, 3.265, 7.061], [8.049, 3.528, 7.137], [1.849, 2.551, 10.64], [9.591, 0.356, 2.242], [0.408, 7.51, 10.039], [2.073, 0.44, 1.907], [4.7, 8.557, 6.33], [1.633, 4.214, 5.49], [10.377, 3.12, 6.013], [10.14, 9.731, 10.827], [9.857, 8.338, 7.629], [2.492, 1.666, 4.917], [8.228, 4.016, 0.198], [8.796, 5.772, 9.226], [10.392, 0.107, 8.464], [10.639, 9.829, 5.662], [1.8, 8.042, 6.945], [10.129, 1.472, 10.937], [4.562, 10.841, 3.106], [9.626, 8.603, 3.606], [7.806, 10.164, 8.533], [4.137, 10.221, 0.642], [7.306, 10.092, 3.246], [4.709, 1.515, 10.072], [6.265, 5.849, 6.982], [1.431, 5.689, 0.56], [5.589, 1.519, 4.749], [5.889, 0.598, 7.176], [8.268, 0.667, 5.741], [2.59, 8.713, 9.615], [1.431, 0.06, 10.281], [1.259, 5.629, 8.457], [3.895, 4.779, 1.838], [5.382, 6.515, 4.045], [6.683, 1.684, 1.752], [10.23, 5.733, 6.654], [3.019, 7.599, 2.914], [0.032, 0.97, 4.383], [5.065, 9.639, 8.896], [8.542, 6.391, 4.826], [3.57, 4.719, 9.981], [1.885, 2.672, 7.695], [6.668, 7.582, 10.14], [0.467, 6.908, 4.39], [7.967, 8.961, 5.889], [8.94, 6.893, 1.281], [7.078, 3.815, 4.831]], "Sc": [[0.472, 1.728, 9.403], [10.435, 6.663, 8.552], [4.041, 1.862, 3.485], [8.849, 0.001, 10.159], [0.19, 10.916, 1.115], [0.546, 9.439, 9.433], [9.305, 10.584, 4.005]]}}, "run_times": ["melt and quench on the learned potential PET-MAD-S 1.6 (with VASP's single points, to correct its pressure), 6 runs (98 atoms): 9,657 to 18,863 s each on 4 vCPUs (AMD EPYC).", "r²SCAN+rVV10 relaxation in VASP, 6 runs (98 atoms): 569 to 5,859 s each on 16 vCPUs (AMD EPYC, Intel Xeon).", "r²SCAN response to a field in VASP, 3 runs (98 atoms): 1,635 to 3,005 s each on 16 vCPUs (AMD EPYC, Intel Xeon).", "r²SCAN+rVV10 force constants in VASP, 3 runs (98 atoms): 934 to 1,241 s each on 16 vCPUs (AMD EPYC).", "r²SCAN+rVV10 elastic constants in VASP, 5 runs (98 atoms): 1,159 to 2,411 s each on 16 vCPUs (AMD EPYC, Intel Xeon).", "HSE06 levels in VASP, 3 runs (98 atoms): 340 to 656 s each on 16 vCPUs (AMD EPYC).", "r²SCAN optical spectrum in VASP, 3 runs (98 atoms): 931 to 1,167 s each on 16 vCPUs (AMD EPYC)."]}